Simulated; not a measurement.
{"formula": "C12H24N3O12Sm", "space_group": "R3", "property": "Bader charges", "method": {"name": "r²SCAN+rVV10, with Bader's analysis of the density", "program": "our DFT code", "known_error": "In our tests on ten compounds of lanthanides with 4f in the core, our DFT code's charge on the lanthanide was 0.03 to 0.08 e higher than VASP's, and no other element's differed by more."}, "notes": ["Sites are numbered by element in the order of the structure's list, and are given only where an element's atoms differ by 0.05 e or more.", "A Bader charge is not an oxidation state: in a salt it's usually smaller, and in an alloy it also counts how the atoms share the space.", "Our own script averages the atoms' charges, and gives any maximum of the density on a bond between two like atoms of a non-metal or metalloid to those atoms.", "The remaining notes are on the crystal's structure and ground state.", "Sm is calculated as trivalent, with its 4f electrons held in the core, so their moment and levels are left out. Its PAW file is pslibrary's, regenerated with an added f projector that was set by agreement with VASP.", "Sm's empty 4f level may really lie below the conduction band, and narrow the gap.", "The gap in r²SCAN+rVV10 is usually too narrow, unless a real 4f level lies inside it."], "values": {"mean_charges_e": {"N": -1.31, "H": 0.27, "Sm": 2.32, "C": 0.88, "O": -1.29}, "charges_of_unlike_sites_e": {"H1": 0.65, "H2": 0.08, "H3": 0.04, "H4": 0.07, "H5": 0.49, "H6": 0.11, "H7": 0.07, "H8": 0.65, "C1": 1.51, "C2": 0.36, "C3": 1.7, "C4": -0.05}, "mean_basin_volumes_Å3": {"N": 13.1, "H": 4.5, "Sm": 14.6, "C": 7.0, "O": 16.0}}, "structure": {"cell": {"a": 16.011, "c": 5.942}, "sites": [["N", "9b", 0.0707, 0.8157, 0.006], ["H", "9b", 0.0093, 0.1126, -0.0306], ["H", "9b", 0.0283, 0.3966, 0.8397], ["H", "9b", 0.0282, 0.4853, 1.0169], ["H", "9b", 0.0185, 0.7307, 0.7154], ["H", "9b", 0.0435, 0.8261, 0.1511], ["H", "9b", 0.1517, 0.7302, 0.5244], ["H", "9b", 0.1426, 0.4145, 0.2241], ["H", "9b", 0.1877, 0.0591, 0.1385], ["Sm", "3a", 0, 0, 0.3938], ["C", "9b", 0.0139, 0.5016, 0.6591], ["C", "9b", 0.0118, 0.7863, 0.8065], ["C", "9b", 0.0327, 0.8672, 0.6429], ["C", "9b", 0.1126, 0.3372, 0.1998], ["O", "9b", -0.0036, 0.8439, 0.4488], ["O", "9b", 0.0452, 0.1243, 0.7025], ["O", "9b", 0.1169, 0.0206, 0.1202], ["O", "9b", 0.1588, 0.3599, 0.8101]], "relaxed_in": "r²SCAN+rVV10", "starting_structure": "a measured one from the Crystallography Open Database"}, "ground_state": {"method": "r²SCAN+rVV10", "program": "our DFT code", "energy_above_hull_meV_per_atom": 89, "magnetic_order_without_4f_moments": "none"}, "notes_on_the_results": {"notes": ["The remaining notes are on the crystal's structure and ground state.", "Its volume ends 7% smaller than in the measured structure from which it began. The calculation leaves out thermal and zero-point expansion."]}, "run_times": {"this_property": ["Our DFT code, r²SCAN+rVV10 single point with Bader charges (52 atoms, 112 k-points): 26 s on 16 vCPUs (AMD EPYC)."]}}